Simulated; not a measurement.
{"fragment": "AlI", "formula": "AlI", "face": "Al₃Sc(111)", "about": "Part of a network of reactions for the thermal atomic layer deposition of Al3Sc on itself. The slab was cut from the crystal at rev-vdW-DF2's lattice (a = 4.094 Å), and is 7.3 Å thick, with its lowest 50% of atoms held and Al and Sc outermost. In rev-vdW-DF2 it had the lowest surface energy of 9 endings of 5 low-index faces that aren't polar, each in its smallest cell, at chemical potentials midway between those of the film's equilibria with its two neighbouring solids. In rev-vdW-DF2's tests of this slab with Cl, CO and an adatom, a finer k-mesh than the energies' moved an energy of adsorption by up to 0.03 eV (2.3%), a wider cell (where the site was the same) by 0.04 eV (2.8%), and more held layers by 0.11 eV (7.6%), where the percentages are of those energies' mean size.", "method": "Plane-wave PAW DFT. rev-vdW-DF2 made the structures and vibrations, from starts that learned potentials proposed, and r²SCAN+rVV10, optB88-vdW and RPBE are single points on those structures. optB88-vdW is close kin to rev-vdW-DF2, so their agreement shows little, and RPBE has no dispersion, so it binds large fragments too weakly. A star marks what is adsorbed. Each fragment is alone in its cell on a clean face, where a film that grows is crowded and rough. Energies are electronic, with no zero-point energy unless they say so. The slab is Al48Sc16, with its lowest 32 atoms held, in a cell of 1.16 nm² by 25 Å, with a dipole correction. Its k-mesh is 2×2 shifted for structures and 3×3 shifted for energies, which are extrapolated from a Gaussian smearing of 0.2 eV. Each energy had a search for lower electronic states. rev-vdW-DF2's also tested for a magnet, and the other methods have spin only where it found one. Free molecules and solids were relaxed in rev-vdW-DF2 too, in cells and meshes of their own, and each method has one cutoff for them and the slab. Atoms count as bonded within 1.22 times the sum of their covalent radii plus 0.1 Å, and hollows of different stacking aren't told apart. Wavenumbers are with the slab held still, so by the reduced mass the stretch of a bond to one of its atoms is too low, by up to about half where that atom is much the lighter.", "search": "The learned potential PET-MAD relaxed 40 starts, which were made by docking it at random sites. It then tried 16 changes to the lowest. Another learned potential relaxed 48 more starts. DFT relaxed 4 of the proposed structures.", "known_errors": ["Against 9 binding energies of H, O and small molecules on Ru, Rh and Ir, derived from measurements, the mean absolute error was 0.33 eV (29% of the mean size) in rev-vdW-DF2, 0.49 (43%) in r²SCAN+rVV10, 0.33 (29%) in optB88-vdW and 0.29 (25%) in RPBE. In rev-vdW-DF2, all of them were too strong. RPBE's error is mostly that of NH₃ and two alkanes, which it binds too weakly or not at all. In rev-vdW-DF2, 7 differences between them of over 0.2 eV (0.61 on average) were 25% off, and 100% had the right sign. So rev-vdW-DF2 missed our pass mark (0.2 eV and 25%, with differences under 50% off and 85% right in sign). Trends between faces are barely tested. No measured case had a halogen, a precursor or a large ligand, or was on Mo or a compound.", "In all 26 whole reactions that were checked against tabulated enthalpies (of metal halides, carbonyls and RuO₄), all four methods put the way from the gaseous precursor to the film too far uphill, by a mean 1.6 to 1.9 eV a molecule (47% to 57% of the mean size). Their spread doesn't show this error, and how it's shared among the steps is unknown.", "A random 75 early fragments were searched again, about three times as hard and from another seed. In rev-vdW-DF2 that found a state over 0.1 eV lower (3% of a mean formation energy) in 6 of them, by at most 0.8 eV. The larger ones among them had had about 50 to 65 starts on PET-MAD, where later ones have 112."], "first_starts_that_became_something_else_on_PET-MAD": {"Al* + I*": 2}, "adsorption_energy_eV": {"reaction": "AlI(g) → AlI*", "rev-vdW-DF2": -2.12, "r²SCAN+rVV10": -2.63, "optB88-vdW": -2.07, "RPBE": -1.86, "range": "0.77 eV, 35% of their mean size (0.56 eV without RPBE)", "signs": "agree"}, "formation_energy_eV": {"reaction": "Al(solid) + HI(g) → AlI* + 0.5 H2(g)", "rev-vdW-DF2": -1.63, "r²SCAN+rVV10": -1.78, "optB88-vdW": -1.75, "RPBE": -1.46, "range": "0.32 eV, 19% of their mean size (0.15 eV without RPBE)", "signs": "agree"}, "desorption": {"about": "Whole, by detailed balance with an ideal gas, assuming that every collision sticks with no barrier, on 15 sites a nm². It may react sooner. The adsorbate's atoms vibrate harmonically on a rigid slab, with imaginary modes and those under 50 cm⁻¹ raised to that, which understates the entropy of what is loosely bound.", "°C": [200, 300, 400], "rev-vdW-DF2_zero_point_change_on_adsorbing_eV": 0.04, "free_energy_of_adsorption_at_10_Pa_eV": {"rev-vdW-DF2": [-0.89, -0.64, -0.4], "r²SCAN+rVV10": [-1.4, -1.15, -0.91], "optB88-vdW": [-0.84, -0.59, -0.35], "RPBE": [-0.63, -0.38, -0.14]}, "log10_rate_constant_per_s": {"rev-vdW-DF2": [-5.6, -1.9, 0.8], "r²SCAN+rVV10": [-11.1, -6.4, -3.1], "optB88-vdW": [-5.1, -1.4, 1.1], "RPBE": [-2.9, 0.4, 2.7], "range": [8.2, 6.8, 5.8], "range_without_RPBE": [6.0, 5.0, 4.2]}}, "in_rev-vdW-DF2": {"bonded": "Al to 3 Al", "bonds_to_the_slab_Å": {"Al1–Al(s)": [2.6, 2.6, 2.61]}, "own_bonds_Å": {"Al1–I2": 2.52}, "bader_charge_e": -0.17, "bader_charges_e": {"Al1": 0.54, "I2": -0.71}, "work_function_eV": {"clean": 4.43, "with_it": 4.87}, "largest_move_of_a_slab_atom_Å": 0.19, "wavenumbers_cm-1": "17 17 85 159 165 390", "poses_and_their_eV_above_it_on_the_structures_mesh": [["Al to 3 Al and 1 Sc; I to 1 Sc", 0.0], ["Al to 3 Al", 0.0], ["Al to 3 Al", 0.06], ["Al to 3 Al and 1 Sc; I to 1 Sc", 0.24]], "structure_Å": "Al1 0.00 0.00 1.71; I2 -0.04 0.02 4.22; Al(s) -0.03 -1.83 -0.13; Al(s) -1.62 0.93 -0.12; Al(s) 1.57 0.94 -0.13"}, "run_times": ["a search for a fragment's poses with the learned potential PET-MAD (66 atoms): 116 s on 16 vCPUs (AMD EPYC).", "relaxations with a learned potential, and not DFT (66 atoms): 6 s on one shared H100.", "rev-vdW-DF2 relaxation of a slab, 5 runs (64 to 66 atoms): 17 to 62 s each on 16 vCPUs (AMD EPYC).", "rev-vdW-DF2 single point on a slab, with a search for lower electronic states, 4 runs (64 to 66 atoms): 14 to 152 s each on 16 vCPUs (AMD EPYC).", "r²SCAN+rVV10 single point on a slab, with a search for lower electronic states, 2 runs (64 to 66 atoms): 59 to 104 s each on 16 vCPUs (AMD EPYC).", "optB88-vdW single point on a slab, with a search for lower electronic states, 2 runs (64 to 66 atoms): 23 to 50 s each on 16 vCPUs (AMD EPYC).", "RPBE single point on a slab, with a search for lower electronic states, 2 runs (64 to 66 atoms): 12 to 26 s each on 16 vCPUs (AMD EPYC).", "rev-vdW-DF2 force constants of an adsorbate by finite differences in the DFT code (66 atoms): 133 s on 16 vCPUs (AMD EPYC)."]}